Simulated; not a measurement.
{"formula": "Rh2CoSn", "space_group": "I4/mmm", "property": "plasma frequency and Fermi velocity", "method": {"name": "r²SCAN", "program": "The DFT code and BoltzTraP2 26.3.1", "known_error": "In our tests on 28 metals, its plasma frequencies missed the measured ones by 13% in the median and were mostly too high, most of all in the magnets Fe and FeSn, at 1.7 and 2.6 times the measured."}, "notes": ["BoltzTraP2 interpolated the bands from 288 irreducible k-points. The sums over the Fermi surface are at 300 K, without spin–orbit coupling. The plasma frequency is Drude's, unscreened. All electrons are taken to have one mean free path λ, which isn't calculated. Correlations that make electrons heavier are left out.", "These are the figures of the magnetic order that is given, and can change much with that order.", "The remaining notes are on the crystal's structure and ground state.", "r²SCAN puts the magnetic metals Cr, Fe and Co too low in energy beside many of their compounds, so one that has been made can seem unstable, most of all where that element is among its competing phases.", "r²SCAN can give a metal moments that are too large, or that the real one lacks, and can choose the wrong order."], "values": {"plasma_frequency_eV": 4.65, "rms_fermi_velocity_1e5_m_per_s": 6.0, "resistivity_times_mean_free_path_1e-16_ohm_m2": 16.4, "lowest_plasma_frequency_eV": 4.02, "highest_plasma_frequency_eV": 5.7, "resistivity_times_mean_free_path_along_best_axis_1e-16_ohm_m2": 9.3, "resistivity_times_mean_free_path_along_worst_axis_1e-16_ohm_m2": 26.4, "spin_polarisation_of_current_percent": 73}, "structure": {"cell": {"a": 4.29, "c": 6.389}, "sites": [["Rh", "4d", 0, 0.5, 0.25], ["Co", "2a", 0, 0, 0], ["Sn", "2b", 0, 0, 0.5]], "relaxed_in": "r²SCAN", "starting_structure": "a calculated one from the Materials Project"}, "ground_state": {"method": "r²SCAN", "program": "dft", "energy_above_hull_meV_per_atom": 15, "magnetic_order": "ferromagnetic"}, "notes_on_the_results": {"notes": ["The plasma frequency is 4.02 eV in the ab plane and 5.70 along c, with a root mean square of 4.65.", "The resistivity times λ is 26.4 × 10⁻¹⁶ Ω m² in the ab plane and 9.30 along c, with a harmonic mean of 16.4.", "The mean plasma frequency is 4.32 eV for the majority spin and 1.72 eV for the minority spin, which add in squares. In these sums the two spins have 0.14 and 0.20 states per eV and atom, with root-mean-square velocities of 8.78 and 2.87 × 10⁵ m/s. With one relaxation time, the current's spin polarisation is 73%, in favour of the majority spin."]}, "run_times": {"this_property": ["r²SCAN single point with band energies, 3 runs (4 atoms, 3,888 k-points, spin-polarised): from 12 s (bands at 320 k-points) to 13 s (bands at 288 k-points) on 16 vCPUs (AMD EPYC), summing to 38 s.", "BoltzTraP2, band interpolation and Boltzmann transport, 2 runs (4 atoms, 8 bands): 17 s (126 irreducible k-points) and 17 s (288 irreducible k-points) on 4 vCPUs (AMD EPYC).", "Together these used 12 vCPU-minutes."]}}